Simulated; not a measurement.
{"material": "amorphous SiO₂/largely crystalline HfO₂ with an oxide layer of 75% Ti and 25% Bi", "family": "dipole layers between amorphous silica and largely crystalline hafnia", "design": {"dopant": "Ti", "codopant": "Bi", "share": 25}, "added_cations_1e14_per_cm2": {"Bi": 1.81, "Ti": 5.44}, "method": "Learned potentials made this structure. NEP89 quenched the two films, and PET-MAD relaxed them, and then, with every mass set to 25 u, melted the middle of the stack at 5000 K, held it at 3200 K for 4.5 ps, cooled it to 1400 K in 9 ps and then to 100 K, and relaxed it. r²SCAN at 500 eV (PAW, Γ point, dipole correction) then relaxed it for up to 12 steps, towards 0.12 eV/Å. Atoms tagged 0 stayed where the potentials put them, and those tagged 2 moved as one body. The undoped stacks' and crystalline oxides' values were calculated beforehand in the DFT code, with the same PAW files. A threshold shift is the vacuum step of a blank, which is the same stack with a layer of HfO₂, less this stack's.", "check_against_measurements": "This method missed its check: for six elements, differences between mean shifts were 0.32 V off, where 0.25 was allowed and predicting no change gives 0.44. That supports a large change's direction, and not its size. The other quantities are unchecked. No measured shift was compared for Bi. Measured with Ti alone, in other stacks: about +0.25 V for 1 nm of its oxide (Maeng et al., Applied Physics Letters 96, 082905, 2010).", "limits": "There is no silicon channel, gate metal or fixed charge, and the layer was put at the interface by hand. The potentials have no explicit long-range electrostatics. PET-MAD's energies favour large dipoles more than r²SCAN's do, so it probably exaggerates differences between layers. The slab's free faces can set its gap. The melt's height is fixed by an assumed volume for each oxide, which the added thickness mostly repeats.", "note": "This is one small glass. Its step scatters from glass to glass by 0.6 to 1.2 V, depending on the layer, so only the mean of many is a prediction. A state's shares are as the DFT code divides it among the atoms, and another division would give other shares.", "zero_of_the_shifts": "The blank only adds HfO₂ to HfO₂, which should shift nothing, yet its vacuum step lies 0.26 ± 0.05 V from that of the stack with no layer, for an unknown cause. So the zero of these shifts is unsure by about that much, and those from the blank were mostly more negative than the measured ones.", "threshold_shift_of_all_cells_V": {"mean": -0.28, "standard_error": 0.057, "cells": 126, "mean_from_the_stack_with_no_layer": -0.018}, "r2SCAN": {"vacuum_step_hafnia_less_silica_eV": -1.621, "slab_gap_eV": 3.422, "highest_filled_state_shares": {"O": 0.93, "Si": 0.0, "Hf": 0.04, "Ti": 0.01, "Bi": 0.01}, "lowest_empty_state_shares": {"O": 0.21, "Si": 0.01, "Hf": 0.01, "Ti": 0.76, "Bi": 0.0}, "threshold_shift_V": 0.854, "largest_force_left_eV_per_angstrom": 0.107, "dopants": {"Bi": {"effective_coordination_number": 3.5, "oxygen_bond_angstrom": 2.202, "share_of_its_oxygens_on_Si": 0.14, "share_of_its_oxygens_on_Hf": 0.86}, "Ti": {"effective_coordination_number": 4.35, "oxygen_bond_angstrom": 1.863, "share_of_its_oxygens_on_Si": 0.36, "share_of_its_oxygens_on_Hf": 0.6}}, "Si_O_Si_bridges": 42, "oxygens_on_one_Si": 12, "O_O_bonds": 0}, "structure_from_the_learned_potentials": {"cell_angstrom": [10.5, 10.5, 29.0], "elements": "O Si Si O O Si Si O O Si O O O O O O Si Si O O O O O Si O O O O O Si O O Si Si Si O O O O O Si O Si O O Si O Si O O O O O O Si Si Si O Si O Si O O O O O Si Si Si O O O O O Hf O O O O O Hf O Hf O Hf O O O O Hf O O O O O Hf O Hf Hf O Hf O O Hf Hf O O O O Hf O O Hf O O Hf Hf O Hf Hf O Hf Hf O O O Hf O O O O Hf O Hf O O Hf Hf O O O O O O O O O O Ti Bi Bi O O Ti Ti O O O Ti O O O O O Ti O Ti", "tags": "10001001011011011111001100001111101001110010110010011001110010110010011122221221212122121122222112222121121211221221121211111121211221122211111111111111111111111111111", "positions_angstrom": [[3.698, 4.173, 9.76], [0.858, 0.258, 6.551], [0.683, 7.931, 6.203], [0.767, 7.976, 7.833], [4.259, 1.744, 12.979], [5.648, 7.048, 6.458], [1.409, 3.101, 6.616], [5.563, 3.308, 15.113], [6.904, 7.275, 5.405], [0.988, 3.226, 12.43], [8.644, 3.488, 16.583], [8.52, 2.298, 8.078], [2.642, 10.386, 12.037], [5.187, 0.034, 11.351], [2.857, 6.079, 7.923], [1.565, 1.932, 13.154], [4.419, 5.374, 10.642], [3.847, 0.898, 11.636], [8.334, 5.111, 11.828], [2.266, 8.534, 9.571], [10.346, 3.455, 6.358], [1.143, 9.414, 5.669], [1.617, 4.473, 13.299], [9.513, 9.839, 11.286], [4.306, 6.373, 5.802], [8.108, 4.556, 6.857], [7.948, 8.412, 7.49], [8.141, 2.042, 5.605], [7.994, 10.389, 11.192], [7.618, 2.588, 9.391], [5.969, 5.334, 10.989], [3.678, 5.446, 12.093], [6.739, 8.065, 13.171], [8.178, 8.204, 5.869], [6.544, 0.071, 10.506], [1.36, 10.481, 8.074], [1.685, 6.778, 5.675], [1.382, 3.395, 10.862], [6.382, 9.344, 9.472], [7.603, 7.359, 14.386], [8.206, 0.493, 6.159], [6.148, 6.028, 7.606], [8.492, 3.518, 12.11], [6.993, 0.261, 7.254], [5.248, 7.442, 13.33], [1.276, 0.388, 12.758], [1.627, 2.932, 8.203], [8.802, 3.104, 6.682], [10.089, 9.327, 9.835], [5.395, 8.51, 7.187], [6.852, 3.969, 9.108], [8.552, 2.756, 10.682], [1.653, 6.17, 10.389], [9.749, 0.4, 6.673], [2.838, 5.842, 6.329], [2.501, 3.042, 9.697], [7.402, 6.094, 10.94], [7.275, 7.551, 11.691], [6.639, 9.308, 7.922], [1.596, 1.596, 5.983], [8.703, 6.23, 14.814], [2.412, 4.269, 6.043], [4.157, 6.799, 9.917], [6.524, 1.465, 9.696], [9.667, 7.594, 5.68], [8.064, 9.692, 5.164], [2.656, 6.957, 9.325], [0.899, 9.18, 8.924], [7.376, 5.182, 8.174], [7.992, 6.144, 9.393], [9.944, 3.34, 12.753], [3.282, 1.718, 10.301], [4.507, 6.476, 22.025], [4.177, 8.225, 23.836], [3.029, 9.976, 23.41], [6.986, 4.726, 23.789], [8.12, 4.412, 19.136], [9.43, 8.229, 23.833], [7.029, 9.979, 21.83], [0.596, 9.761, 17.969], [0.365, 1.226, 22.303], [10.018, 6.48, 13.929], [5.622, 4.725, 22.311], [3.593, 4.853, 16.958], [3.032, 2.976, 23.407], [1.734, 4.731, 23.786], [2.908, 6.282, 14.938], [7.035, 6.47, 21.828], [7.85, 4.882, 14.617], [7.21, 10.059, 19.696], [4.505, 2.976, 22.016], [4.503, 9.979, 22.025], [9.756, 6.48, 22.02], [1.732, 1.226, 23.776], [9.43, 4.731, 23.836], [1.685, 10.08, 19.527], [0.785, 6.637, 18.012], [8.285, 6.476, 23.413], [5.62, 1.228, 22.314], [9.428, 1.222, 23.831], [8.283, 2.977, 23.418], [4.872, 0.702, 16.153], [1.779, 2.98, 21.823], [4.573, 1.048, 18.255], [2.326, 4.368, 15.346], [7.035, 2.977, 21.831], [2.893, 2.476, 15.472], [9.755, 2.98, 22.027], [5.301, 3.033, 18.322], [9.692, 8.312, 17.642], [9.749, 9.976, 22.015], [6.988, 8.226, 23.781], [1.474, 2.962, 19.644], [1.779, 9.973, 21.822], [1.784, 6.476, 21.823], [6.836, 2.988, 19.663], [4.753, 8.186, 18.158], [4.174, 1.231, 23.835], [1.805, 6.376, 19.759], [3.032, 6.475, 23.411], [0.16, 3.146, 18.177], [6.722, 9.937, 15.752], [9.666, 4.973, 17.761], [3.668, 9.763, 19.007], [8.892, 6.72, 18.828], [1.034, 8.225, 20.202], [0.37, 4.73, 22.308], [2.946, 4.405, 19.56], [1.736, 8.228, 23.78], [0.594, 1.188, 20.231], [3.044, 8.01, 17.062], [8.283, 9.975, 23.412], [6.986, 1.23, 23.79], [7.152, 6.311, 19.644], [6.121, 8.199, 20.024], [4.176, 4.722, 23.83], [0.369, 8.23, 22.305], [5.618, 8.227, 22.311], [8.82, 9.222, 19.243], [5.716, 1.175, 20.137], [5.862, 6.284, 18.09], [8.004, 1.454, 18.927], [0.495, 4.812, 20.176], [3.693, 6.727, 19.224], [0.514, 8.099, 15.753], [1.736, 7.654, 12.827], [0.873, 10.004, 14.013], [8.972, 6.407, 16.41], [1.785, 7.015, 16.377], [9.343, 1.539, 17.211], [5.181, 6.427, 15.13], [5.516, 8.255, 16.206], [7.54, 1.34, 15.681], [7.392, 3.132, 14.976], [4.424, 1.925, 14.805], [6.728, 9.585, 13.758], [0.786, 4.971, 16.236], [7.506, 2.78, 13.154], [4.4, 4.916, 18.543], [9.619, 8.709, 12.423], [8.434, 9.343, 16.504], [2.727, 1.591, 18.782], [6.059, 9.981, 18.022], [5.787, 4.758, 20.218], [1.995, 6.022, 12.18], [0.044, 0.524, 11.691], [0.298, 8.219, 13.762]]}, "structure_after_r2SCAN": {"cell_angstrom": [10.5, 10.5, 29.0], "elements": "O Si Si O O Si Si O O Si O O O O O O Si Si O O O O O Si O O O O O Si O O Si Si Si O O O O O Si O Si O O Si O Si O O O O O O Si Si Si O Si O Si O O O O O Si Si Si O O O O O Hf O O O O O Hf O Hf O Hf O O O O Hf O O O O O Hf O Hf Hf O Hf O O Hf Hf O O O O Hf O O Hf O O Hf Hf O Hf Hf O Hf Hf O O O Hf O O O O Hf O Hf O O Hf Hf O O O O O O O O O O Ti Bi Bi O O Ti Ti O O O Ti O O O O O Ti O Ti", "tags": "10001001011011011111001100001111101001110010110010011001110010110010011122221221212122121122222112222121121211221221121211111121211221122211111111111111111111111111111", "positions_angstrom": [[3.684, 4.154, 9.778], [0.858, 0.258, 6.551], [0.683, 7.931, 6.203], [0.767, 7.976, 7.833], [4.257, 1.826, 12.882], [5.648, 7.048, 6.458], [1.409, 3.101, 6.616], [5.656, 3.185, 15.073], [6.904, 7.275, 5.405], [0.956, 3.198, 12.366], [8.776, 3.335, 16.388], [8.52, 2.298, 8.078], [2.636, 10.43, 12.061], [5.182, 0.023, 11.35], [2.857, 6.079, 7.923], [1.52, 1.954, 13.205], [4.426, 5.363, 10.631], [3.848, 0.906, 11.593], [8.326, 5.07, 11.784], [2.25, 8.516, 9.587], [10.346, 3.455, 6.358], [1.143, 9.414, 5.669], [1.636, 4.435, 13.185], [9.514, 9.865, 11.273], [4.306, 6.373, 5.802], [8.108, 4.556, 6.857], [7.948, 8.412, 7.49], [8.141, 2.042, 5.605], [7.999, 10.412, 11.169], [7.614, 2.584, 9.378], [5.984, 5.332, 10.943], [3.736, 5.44, 12.104], [6.803, 8.004, 13.068], [8.178, 8.204, 5.869], [6.539, 0.078, 10.504], [1.36, 10.481, 8.074], [1.685, 6.778, 5.675], [1.345, 3.281, 10.804], [6.382, 9.352, 9.471], [7.666, 7.263, 14.268], [8.206, 0.493, 6.159], [6.148, 6.028, 7.606], [8.49, 3.48, 12.057], [6.993, 0.261, 7.254], [5.308, 7.399, 13.209], [1.262, 0.408, 12.776], [1.627, 2.932, 8.203], [8.802, 3.104, 6.682], [10.088, 9.347, 9.827], [5.395, 8.51, 7.187], [6.852, 3.969, 9.108], [8.597, 2.738, 10.629], [1.71, 6.156, 10.466], [9.749, 0.4, 6.673], [2.838, 5.842, 6.329], [2.502, 3.008, 9.671], [7.428, 6.065, 10.885], [7.342, 7.534, 11.589], [6.639, 9.308, 7.922], [1.596, 1.596, 5.983], [8.782, 6.129, 14.658], [2.412, 4.269, 6.043], [4.166, 6.788, 9.907], [6.508, 1.477, 9.701], [9.667, 7.594, 5.68], [8.064, 9.692, 5.164], [2.658, 6.943, 9.339], [0.899, 9.18, 8.924], [7.376, 5.182, 8.174], [8.043, 6.126, 9.356], [9.928, 3.33, 12.739], [3.3, 1.678, 10.234], [4.62, 6.276, 21.824], [4.29, 8.026, 23.635], [3.141, 9.776, 23.209], [7.098, 4.526, 23.588], [8.207, 4.221, 18.932], [9.543, 8.029, 23.632], [7.141, 9.78, 21.629], [0.708, 9.594, 17.797], [0.477, 1.026, 22.102], [10.094, 6.428, 13.771], [5.734, 4.526, 22.11], [3.696, 4.741, 16.731], [3.144, 2.776, 23.206], [1.846, 4.532, 23.585], [2.946, 6.104, 14.693], [7.147, 6.27, 21.627], [7.912, 4.786, 14.485], [7.319, 9.874, 19.51], [4.617, 2.776, 21.816], [4.616, 9.779, 21.824], [9.868, 6.28, 21.819], [1.845, 1.026, 23.575], [9.542, 4.532, 23.635], [1.793, 9.9, 19.344], [0.886, 6.445, 17.823], [8.397, 6.277, 23.212], [5.732, 1.029, 22.113], [9.54, 1.022, 23.63], [8.395, 2.778, 23.217], [4.985, 0.508, 16.003], [1.892, 2.78, 21.622], [4.662, 0.857, 18.076], [2.414, 4.168, 15.157], [7.147, 2.777, 21.63], [3.043, 2.306, 15.456], [9.868, 2.78, 21.826], [5.392, 2.842, 18.122], [9.809, 8.131, 17.507], [9.861, 9.777, 21.814], [7.101, 8.026, 23.58], [1.566, 2.763, 19.446], [1.892, 9.774, 21.622], [1.896, 6.276, 21.622], [6.927, 2.798, 19.456], [4.864, 7.991, 17.988], [4.286, 1.031, 23.634], [1.916, 6.177, 19.56], [3.144, 6.276, 23.21], [0.255, 2.952, 17.988], [6.829, 9.782, 15.633], [9.773, 4.796, 17.598], [3.768, 9.56, 18.8], [8.997, 6.532, 18.678], [1.136, 8.025, 19.995], [0.482, 4.531, 22.108], [3.032, 4.208, 19.315], [1.848, 8.028, 23.579], [0.684, 0.998, 20.037], [3.169, 7.757, 16.871], [8.395, 9.776, 23.211], [7.098, 1.031, 23.59], [7.246, 6.109, 19.45], [6.227, 8.002, 19.826], [4.288, 4.522, 23.629], [0.481, 8.03, 22.104], [5.73, 8.028, 22.11], [8.935, 9.041, 19.098], [5.817, 0.987, 19.942], [5.972, 6.084, 17.884], [8.099, 1.267, 18.712], [0.596, 4.621, 19.974], [3.816, 6.524, 19.057], [0.619, 7.974, 15.638], [1.796, 7.762, 12.81], [0.835, 10.024, 14.024], [9.099, 6.262, 16.252], [1.876, 6.826, 16.183], [9.451, 1.352, 16.997], [5.239, 6.283, 14.942], [5.609, 8.089, 16.047], [7.622, 1.201, 15.545], [7.476, 3.02, 14.874], [4.545, 1.795, 14.717], [6.812, 9.52, 13.644], [0.906, 4.773, 16.07], [7.492, 2.686, 13.046], [4.503, 4.733, 18.328], [9.616, 8.731, 12.401], [8.558, 9.188, 16.362], [2.825, 1.382, 18.618], [6.17, 9.791, 17.848], [5.879, 4.559, 20.018], [2.067, 6.075, 12.262], [0.047, 0.548, 11.691], [0.32, 8.226, 13.712]]}, "run_times": ["melt and quench of 2 cells with the learned potential PET-MAD, 64 runs (167 atoms): 2,158 to 6,281 s each on 4 vCPUs (AMD EPYC, Intel Xeon).", "r²SCAN relaxation, 128 runs (167 atoms): 103 to 1,185 s each on 16 vCPUs (AMD EPYC, Intel Xeon).", "HSE06 single point, 4 runs (167 atoms): 488 to 725 s each on 16 vCPUs (AMD EPYC, Intel Xeon)."]}